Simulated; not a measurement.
{"formula": "Ho3Cu4Si4", "space_group": "Immm", "property": "Bader charges", "method": {"name": "r²SCAN, with Bader's analysis of the density", "program": "our DFT code", "known_error": "In our tests on ten compounds of lanthanides with 4f in the core, our DFT code's charge on the lanthanide was 0.03 to 0.08 e higher than VASP's, and no other element's differed by more."}, "notes": ["Sites are numbered by element in the order of the structure's list, and are given only where an element's atoms differ by 0.05 e or more.", "A Bader charge is not an oxidation state: in a salt it's usually smaller, and in an alloy it also counts how the atoms share the space.", "Our own script averages the atoms' charges, and gives any maximum of the density on a bond between two like atoms of a non-metal or metalloid to those atoms.", "Electrons between the atoms, as in an electride, count as an atom's unless the density has a maximum there.", "The remaining notes are on the crystal's structure and ground state.", "Ho is calculated as trivalent, with its 4f electrons held in the core, so their moment and levels are left out. Its PAW file is pslibrary's, regenerated with an added f projector that was set by agreement with VASP."], "values": {"mean_charges_e": {"Ho": 1.56, "Cu": -0.32, "Si": -0.85}, "charges_of_unlike_sites_e": {"Si1": -1.05, "Si2": -0.65}, "mean_basin_volumes_Å3": {"Ho": 15.4, "Cu": 14.2, "Si": 19.5}}, "structure": {"cell": {"a": 4.101, "b": 6.492, "c": 13.573}, "sites": [["Ho", "2a", 0, 0, 0], ["Ho", "4j", 0.5, 0, 0.37], ["Cu", "8l", 0, 0.3095, 0.331], ["Si", "4h", 0, 0.185, 0.5], ["Si", "4i", 0, 0, 0.2161]], "relaxed_in": "r²SCAN", "starting_structure": "a calculated one from the Materials Project"}, "ground_state": {"method": "r²SCAN", "program": "our DFT code", "energy_above_hull_meV_per_atom": 0, "magnetic_order_without_4f_moments": "none"}, "run_times": {"this_property": ["Our DFT code, r²SCAN single point with Bader charges (11 atoms, 480 k-points): 41 s on 4 vCPUs (AMD EPYC)."]}}